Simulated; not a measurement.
{"formula": "CeThPu2P4", "space_group": "P2/m", "property": "effective masses", "method": {"name": "r²SCAN without spin–orbit coupling or phonons, as the bare bands' conductivity masses, averaged over each edge's carriers at 300 K", "program": "The DFT code and BoltzTraP2 26.3.1", "known_error": "Our tests don't cover masses that fail their checks, or that are from a gap under 0.1 eV."}, "notes": ["Carrier masses, by BoltzTraP2 on the DFT code's bands in r²SCAN without spin–orbit coupling, whose gap is 0.09 eV. They are averaged over the carriers in all of a band edge's valleys at 300 K, with one relaxation time. The figures in these notes are only a guide, and aren't given as values.", "Values are capped at 50 mₑ. A heavier mass is only rough, and the interpolation's noise can make it far too light.", "In reality an actinide's 5f bands are much changed by spin–orbit coupling and by correlation, which are left out, so the figures for any edge that is made of them are only a rough guide.", "The remaining notes are on the crystal's structure and ground state.", "r²SCAN leaves the 4f electron of trivalent Ce at the Fermi level, which can make an insulator a metal. A partly filled 4f shell has several states in r²SCAN, and a calculation can end in one that is up to 0.1 eV per atom above the lowest.", "A partly filled 5f shell has several states in r²SCAN, and a calculation can end in one that is up to 0.1 eV per atom above the lowest, with another gap and another ranking of the magnetic orders. In our tests, r²SCAN's volumes for metals with moments on plutonium ran from 6% too small to 10% too large.", "The ground state's moments on plutonium are the spins alone, without the orbital moments that spin–orbit coupling brings. The real moments on plutonium, and their order, may be quite different, and in many such metals they vanish.", "In our tests on intermetallic compounds and pnictides of trivalent Ce, HSE06 closed so narrow a gap in about half, and widened it in most others. So the gap in r²SCAN can be too wide as well as too narrow, and the crystal may be a metal.", "r²SCAN can choose the wrong magnetic order, or give one to a crystal that really has none."], "caution": "Some of these results are doubtful; see the notes after them.", "values": {"electron_mass_mₑ": null, "hole_mass_mₑ": null}, "structure": {"cell": {"a": 7.128, "b": 4.105, "c": 7.114, "beta": 109.38}, "sites": [["Ce", "1a", 0, 0, 0], ["Th", "1f", 0, 0.5, 0.5], ["Pu", "1e", 0.5, 0.5, 0], ["Pu", "1g", 0.5, 0, 0.5], ["P", "2m", 0.2536, 0, 0.7503], ["P", "2n", 0.2554, 0.5, 0.2529]], "relaxed_in": "r²SCAN", "starting_structure": "a calculated one from the Alexandria database"}, "ground_state": {"method": "r²SCAN", "program": "dft", "energy_above_hull_meV_per_atom": 0, "magnetic_order": "antiferromagnetic"}, "notes_on_the_results": {"notes": ["Electrons: 11.6 mₑ along b, 24.5 at 9° from c and 58 at 9° from the normal to the bc plane, with a harmonic mean of 20.8. Their density-of-states mass, with all bands and valleys, is 14.2 mₑ. At the edge's own wavevector, the next band of its spin lies 0.12 eV higher. Among the states within 0.1 eV of the edge, that vertical distance is no smaller.", "Holes: 17.5 mₑ along b, 20.9 at 5° from c and 67 at 5° from the normal to the bc plane, with a harmonic mean of 25.0. Their density-of-states mass, with all bands and valleys, is 14.6 mₑ. At the edge's own wavevector, the next band of its spin lies 0.10 eV lower. Among the states within 0.1 eV of the edge, that vertical distance falls to about 0.01 eV.", "The magnetic cell is twice as large as the crystal's primitive cell. That folds the bands, so the next band can be the same one, brought from another wavevector.", "With a gap under 0.1 eV the masses are unsure, since a slight error in the levels could close it, or change a light mass greatly."]}, "run_times": {"this_property": ["r²SCAN single point with band energies, 7 runs (16 atoms, 216 k-points, spin-polarised): from 3.3 min (bands at 1 k-point) to 10 min (bands at 285 k-points) on 16 vCPUs (Intel Xeon), summing to 55 min.", "BoltzTraP2, band interpolation and Boltzmann transport (16 atoms, 24 bands, 646 irreducible k-points): 26 s on 4 vCPUs (AMD EPYC).", "Together these used 15 vCPU-hours."]}}